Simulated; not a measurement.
{"property": "capture of carriers at a defect's level", "host": "wurtzite ZnO", "formula": "ZnO", "space_group": "P6_3mc", "defect": "In on a site of Zn next to an interstitial H", "symbol": "In_Zn–H_i", "level": "(+1/0)", "method": "Every value is calculated by DFT, and not measured, in our plane-wave PAW DFT code. Each is under its method's name: the screened hybrid HSE06; DD-r²SCAN, which is r²SCAN with a share of 1/ε∞ = 0.229 of unscreened exact exchange; the middle-range hybrid HISS; or plain r²SCAN, whose gap is too narrow. The cell has 140 sites, on r²SCAN's lattice, with one mean-value k-point and smooth cutoffs centred on 510 eV (HSE06 and HISS) and 540 eV (DD-r²SCAN and r²SCAN). Each charge's start came from a search of many sites, shapes and spins in r²SCAN and HSE06, on an earlier build. HSE06 relaxed those starts. To find two states that a downhill path joins, one charge's structure is then given the other charge and relaxed. Each method relaxed both states at those spins, and followed each along the line through the minima, with closed shells kept unpolarised. Lower electronic states were searched for at both minima's structures, and not at the other points. The points take a looser SCF tolerance than the default, which moved a test's energy by under 0.2 meV. Where the carrier leaves its orbital on the defect, the difference of the two curves is extended as a straight line. Levels have Kumagai and Oba's correction (Phys. Rev. B 89, 195205), and count from that method's own band edges. The ions beyond the cell are added, as a second vibration that a point charge displaces, to the relaxation energies, Huang–Rhys factors, light, barriers and cross-sections. Cross-sections follow Alkauskas, Yan and Van de Walle (Phys. Rev. B 90, 075202), on each method's anharmonic curves. All take HSE06's electron–phonon coupling with the bands within 26 meV of the edge, uncorrected for the cell's charge, and a point charge's Sommerfeld factor at HSE06's harmonic mean mass. That analysis is by our own code. There is no spin–orbit coupling, dispersion term, vibrational entropy or narrowing of the gap by vibrations.", "lab_check": {"result": "This kind missed most of the marks that were set before it was compared with measurements. Only its levels passed. The figures are HSE06's, mostly for Si, Ge and GaN, and no gate oxide or silicon nitride was checked.", "levels": "Passed in HSE06 and DD-r²SCAN, and missed in the other two. 55 of 57 were found, and missed by 0.13 eV on average (10% of the gap), and by up to 0.67. DD-r²SCAN's missed by 0.13, HISS's by 0.18 and r²SCAN's by 0.28. Differences within a host missed by 0.14 eV, which is 90% of their mean size, though those over 0.2 eV had the right sign in 93% of pairs. The only three in oxides (Ga₂O₃ and ZnO) were all about 0.4 eV too shallow (34 to 71% of their depth). HSE06's gaps of GaN and AlN are 8% too narrow, and the other hybrids' 5 to 16% too wide. Oxides' gaps may be further off.", "relaxation_energies": "Missed. 20 were too large by 0.17 eV on average (53% of the measured mean), as an offset and not a factor, and the other hybrids' were larger still. In GaN about 0.07 eV of that comes from how the measured ones are defined. Changes within a host were good to 28%, and those over 0.1 eV had the right sign in 96% of pairs. Ten phonon energies were 37% too low, largely as they leave out the ions beyond the cell.", "light": "Missed. All 16 energies were too low, by 0.45 eV on average (17%; DD-r²SCAN's missed by 12% and HISS's by 11%) and by up to 1.3 in ZnO, though changes over 0.2 eV within a host all had the right sign. Ten widths in GaN were within 11% on average, but their order was unreliable.", "cross_sections": "Missed badly. 30 of 44 got a value. The 16 that release under three times their relaxation energy were off by a median factor of 10, and by up to 10⁵. The other 14 were off by a median factor of about 6,000, and by up to 10¹⁰ or more, nearly all too low, as were all 7 at attractive centres.", "barriers": "Missed. The cross-sections' own had a value for only 11, which missed by 0.02 eV on average, or as much as their size. Of the 16 classical barriers on the curves, 8 were under 0.1 eV, and the rest were 0.12 to 2.3 eV. So a high barrier or a small cross-section here doesn't show that the real capture is slow."}, "known_error": "A random sample, of 69 levels of 25 defects, was repeated in HSE06 in a cell about twice as large, at one k-point. In gaps over 2 eV the levels moved by 0.3% of the gap on average, the relaxation energies by 1.5% of their mean and the barriers by 5% of theirs. In narrower gaps those were 1.3%, 7% and 27%, the last mostly in a few cases. Cross-sections typically moved under twofold, but at worst by over 10⁵ (in Ge). By the later, fuller set of those repeats, about one in nine distances between the minima, and one in seven Huang–Rhys factors, moved by 10% or more. Searching 26 crossings in all coordinates changed their barriers by about 20% of their mean, and lowered 5 by over 0.1 eV. In a small cell, VASP's HSE06 repeated 172 sums of the two relaxation energies to 0.3% of their mean in the wider gaps, and to 0.5% in the narrower. In one more it ended in another electronic state, and was 55% higher. A barrier that rests on an extended curve is rough. Searching 61 defects again, with three times the random moves, found a lower state at 7 of their 183 stable charges (4%).", "definitions": "Q is the mass-weighted distance along the straight line from the higher charge's minimum (x = 0) to the lower's (x = 1). A charge's relaxation energy is its energy at the other's structure above its own minimum. Its phonon energy is from the cell's curvature along Q about that minimum, and its Huang–Rhys factor counts the phonons in its relaxation. A barrier on the curves is the least classical energy at which the two states meet, with the carrier at its band's edge. Tunnelling or a crossing off the line can make a real activation energy far lower, and a repulsive centre's field adds to it. Marcus's is (released − λ)²/4λ, for the mean relaxation energy λ, where the two are within twofold. A capture is inverted if it releases more than the final charge's relaxation energy. Light's energies are vertical ones, between the level and that band's edge. They're given where they lie in the gap and both charges keep the carrier on the defect, and don't show that it glows. A width is at half height, for a Gaussian. It takes one vibration along the line for all those in the cell, and so is narrower than they would give wherever soft and stiff ones both take part. A cross-section is for direct capture by many phonons alone, into one final structure, and is the coefficient over √(3kT/m), with the density-of-states mass. It leaves out capture through excited or hydrogen-like states, other vibrations, Auger capture and light, so a real one can be far larger. The carrier is taken to be in its band, though many oxides trap holes by themselves. A host's atom between the sites, with an empty site beside it, has sometimes just swung aside by about 1 Å, with its bonds whole. A small v is a vacancy.", "notes_with_values_in_HSE06_unless_they_name_another_method": ["Some of these results are doubtful; see the notes after them."], "band_gap_eV": {"HSE06": 2.54, "DD-r²SCAN": 3.35, "HISS": 3.46, "r²SCAN": 1.26}, "level_above_valence_band_eV": {"HSE06": 1.25, "DD-r²SCAN": 1.69, "HISS": 1.75, "r²SCAN": 0.44}, "distance_between_the_minima_u½Å": {"HSE06": 2.59, "DD-r²SCAN": 2.74, "HISS": 2.79, "r²SCAN": 2.21}, "longest_move_of_an_atom_Å": {"HSE06": 0.27, "DD-r²SCAN": 0.29, "HISS": 0.32, "r²SCAN": 0.17}, "part_of_each_relaxation_energy_from_ions_beyond_the_cell_eV": 0.21, "states": [{"charge": 1, "net_spin_μB": 1, "structure_in_HSE06": "One H lies between the sites, with 3 Zn at 2.05 to 2.43 Å, 4 O at 2.11 to 2.36 Å and 1 In at 2.20 Å. One In lies on a 4-fold site of Zn, with 4 O at 2.05 to 2.08 Å and 1 H at 2.20 Å. Those two atoms are 2.20 Å apart.", "relaxation_energy_eV": {"HSE06": 0.83, "DD-r²SCAN": 0.92, "HISS": 1.05, "r²SCAN": 0.57}, "phonon_energy_meV": {"HSE06": 28, "DD-r²SCAN": 28, "HISS": 30, "r²SCAN": 24}, "Huang_Rhys_factor": {"HSE06": 25.0, "DD-r²SCAN": 28.0, "HISS": 31.0, "r²SCAN": 18.0}}, {"charge": 0, "net_spin_μB": 0, "structure_in_HSE06": "One H lies between the sites, with 1 In at 1.85 Å and 2 Zn at 1.93 Å. One In lies on a 4-fold site of Zn, with 1 H at 1.85 Å and 4 O at 2.09 to 2.13 Å. Those two atoms are 1.85 Å apart.", "relaxation_energy_eV": {"HSE06": 1.07, "DD-r²SCAN": 1.2, "HISS": 1.36, "r²SCAN": 0.71}, "phonon_energy_meV": {"HSE06": 37, "DD-r²SCAN": 37, "HISS": 39, "r²SCAN": 33}, "Huang_Rhys_factor": {"HSE06": 26.0, "DD-r²SCAN": 30.0, "HISS": 32.0, "r²SCAN": 18.0}}], "electron_capture": {"reaction": "In_Zn–H_i(+1) + e⁻ → In_Zn–H_i(0)", "centre": "attractive", "energy_released_eV": {"HSE06": 1.29, "DD-r²SCAN": 1.66, "HISS": 1.71, "r²SCAN": 0.82}, "barrier_rests_on_an_extended_curve_in": "HSE06", "barrier_on_the_curves_eV": {"HSE06": 0.01, "DD-r²SCAN": 0.05, "HISS": 0.02, "r²SCAN": 0.0}, "Marcus's_barrier_eV": {"HSE06": 0.03, "DD-r²SCAN": 0.08, "HISS": 0.05, "r²SCAN": 0.01}, "emitted_light_eV": {"HSE06": 0.22, "DD-r²SCAN": 0.46, "HISS": 0.35, "r²SCAN": 0.11}, "absorbed_light_that_frees_the_carrier_eV": {"HSE06": 2.12, "DD-r²SCAN": 2.58, "HISS": 2.76}, "doubts_on_the_cross_section": "A value over 1.7e-13 cm² passes what s-wave scattering allows at 300 K, so it only shows that the capture is very fast.", "direct_multiphonon_cross_section_at_300_K_cm²": {"HSE06": 1e-12, "DD-r²SCAN": 4.4e-13, "HISS": 7.9e-13}, "its_range_among_the_hybrids_in_decades": 0.4, "in_HSE06": {"coupling_eV_per_u½Å": 0.14, "coupling_taken_at": "In_Zn–H_i(0)", "Sommerfeld_factor_at_300_K": 8.9, "coefficient_at_300_K_cm³_per_s": 2.4e-05, "cross_section_cm²": {"150 K": 2e-12, "450 K": 6.6e-13}, "its_activation_energy_near_300_K_eV": -0.03}}, "hole_capture": {"reaction": "In_Zn–H_i(0) + h⁺ → In_Zn–H_i(+1)", "centre": "neutral", "energy_released_eV": {"HSE06": 1.25, "DD-r²SCAN": 1.69, "HISS": 1.75, "r²SCAN": 0.44}, "barrier_on_the_curves_eV": {"HSE06": 0.08, "r²SCAN": 0.01}, "Marcus's_barrier_eV": {"HSE06": 0.02, "DD-r²SCAN": 0.09, "HISS": 0.06, "r²SCAN": 0.02}, "emitted_light_eV": {"HSE06": 0.42, "DD-r²SCAN": 0.77, "HISS": 0.7}, "its_width_at_0_K_eV": {"DD-r²SCAN": 0.41, "HISS": 0.43}, "absorbed_light_that_frees_the_carrier_eV": {"HSE06": 2.32, "DD-r²SCAN": 2.89, "HISS": 3.11, "r²SCAN": 1.15}, "doubts_on_the_cross_section": "The coupling along the line is very weak, as it is where symmetry forbids it, so other vibrations, or a band just past the edge, may carry the capture. With the coupling at In_Zn–H_i(0) instead, HSE06 gives 3.9e-20 cm².", "direct_multiphonon_cross_section_at_300_K_cm²": {"HSE06": 1.3e-17, "DD-r²SCAN": 2.3e-19, "HISS": 9.6e-19}, "its_range_among_the_hybrids_in_decades": 1.8, "in_HSE06": {"coupling_eV_per_u½Å": 0.002, "coupling_taken_at": "In_Zn–H_i(+1)", "Sommerfeld_factor_at_300_K": 1.0, "coefficient_at_300_K_cm³_per_s": 1.2e-10, "cross_section_cm²": {"150 K": 1.3e-17, "450 K": 1.5e-17}, "its_activation_energy_near_300_K_eV": 0.01}}, "agreement_between_methods": {"the_level_lies": {"in the gap's lower half": "HSE06 and r²SCAN", "in the gap's upper half": "DD-r²SCAN and HISS"}, "the_lower_barrier_on_the_curves_is": {"the electron's": "HSE06, DD-r²SCAN and HISS", "neither, within 0.05 eV or both too high": "r²SCAN"}, "the_electron's_capture_is": {"inverted": "HSE06, DD-r²SCAN, HISS and r²SCAN"}, "the_hole's_capture_is": {"inverted": "HSE06, DD-r²SCAN and HISS", "not inverted": "r²SCAN"}, "range_of_λ_among_the_hybrids_as_percent_of_its_mean": 24}, "atoms_in_HSE06": {"orbital_that_takes_the_carrier": "By Löwdin's projections at x = 0.5 and one k-point, which can make like atoms differ, it has 37% on H1 (mostly s), 7% on O7 (mostly p), 6% on O6 (mostly p), 6% on O5 (mostly p), 6% on O4 (mostly p) and 6% on O3 (mostly p), and 4% on the half of the atoms that is furthest from the defect.", "bonds_and_near_distances_that_change_most_Å_from_+1_to_0": ["H1–In1 2.202 → 1.846", "Zn6–O4 1.998 → 1.947", "O4–In1 2.077 → 2.126", "Zn4–O2 2.010 → 1.961", "Zn5–O3 2.010 → 1.962", "O3–In1 2.056 → 2.104"], "columns": "atom | place at x = 0, in Å from the defect's middle | move to x = 1, in Å | moments at x = 0 and 1, in μB | Bader charges likewise", "nearest_atoms": ["H1 | -0.86 0.50 0.47 | 0.13 -0.08 -0.23 | 0.37 0.00 | -0.07 -0.44", "In1 | 0.86 -0.50 -0.47 | -0.10 0.06 0.05 | 0.06 0.00 | 1.85 1.80", "Zn1 | -2.40 -0.50 -0.45 | 0.09 0.03 0.03 | 0.04 0.00 | 1.30 1.30", "O1 | 2.55 -1.48 -1.09 | -0.07 0.04 0.03 | 0.00 0.00 | -1.30 -1.30", "Zn2 | -0.76 2.33 -0.45 | 0.02 -0.09 0.03 | 0.04 0.00 | 1.30 1.30", "O2 | 0.92 1.45 -1.13 | 0.08 0.05 -0.07 | 0.04 0.00 | -1.29 -1.31", "O3 | -0.79 -1.52 -1.13 | -0.01 -0.10 -0.07 | 0.04 0.00 | -1.29 -1.31", "O4 | 0.92 -0.53 1.61 | 0.05 -0.03 0.09 | 0.06 0.00 | -1.29 -1.31", "O5 | -2.35 -0.53 1.55 | -0.04 -0.02 0.05 | 0.09 0.00 | -1.28 -1.30", "O6 | -0.72 2.30 1.55 | 0.00 0.05 0.05 | 0.09 0.00 | -1.28 -1.30", "O7 | -2.36 1.36 -1.10 | -0.05 0.03 -0.03 | 0.07 0.00 | -1.28 -1.31", "Zn3 | -2.35 1.36 2.19 | 0.03 -0.02 -0.04 | 0.01 0.00 | 1.31 1.31", "Zn4 | 0.90 1.40 -3.14 | 0.01 0.00 -0.01 | 0.00 0.00 | 1.31 1.30", "Zn5 | -0.76 -1.48 -3.14 | 0.01 -0.01 -0.02 | 0.00 0.00 | 1.31 1.30", "Zn6 | 2.57 -1.49 2.21 | 0.02 -0.02 0.02 | 0.01 0.00 | 1.31 1.30"]}, "curves_in_HSE06": {"columns": "x | Q in u½Å | the cell's energy in eV above its own minimum, of In_Zn–H_i(+1) | of In_Zn–H_i(0). Brackets mark a point that the curve leaves out, as one charge's electrons are changing their state there or before it, and a dash one that wasn't obtained.", "points": ["-2.34 | -6.06 | 2.242 | –", "-1.54 | -3.99 | 1.331 | (3.040)", "-0.99 | -2.56 | 0.591 | (2.372)", "-0.48 | -1.23 | 0.140 | (1.602)", "0.00 | 0.00 | 0.000 | 0.859", "0.25 | 0.65 | 0.038 | 0.518", "0.50 | 1.29 | 0.154 | 0.245", "0.75 | 1.94 | 0.347 | 0.065", "1.00 | 2.59 | 0.624 | 0.000", "1.37 | 3.55 | 1.211 | 0.165", "1.70 | 4.40 | 1.944 | 0.627", "2.02 | 5.23 | (2.847) | 1.429", "2.33 | 6.04 | – | 2.634"]}, "host_crystal": {"primitive_cell_Å": ["3.2354 0.0000 0.0000", "-1.6177 2.8020 0.0000", "0.0000 0.0000 5.2115"], "supercell_matrix": [[2, 4, -1], [1, -3, -1], [-4, -3, -1]], "nearest_image_Å": 12.4, "means_over_directions_in_r²SCAN": {"optical_permittivity": 4.36, "static_permittivity": 9.08, "mean_longitudinal_optical_phonon_meV": 70}, "masses_of_one_band_and_valley_in_HSE06": {"electron": {"density_of_states": 0.25, "harmonic_mean": 0.25}, "hole": {"density_of_states": 1.7, "harmonic_mean": 0.7}}}, "notes_on_the_results": {"notes_with_values_in_HSE06_unless_they_name_another_method": ["This In_Zn–H_i(+1) lies 0.93 eV above the lowest that was found at that charge, and so is metastable. The level between the two charges' lowest states is at 2.19 eV from the valence band's edge.", "In_Zn–H_i(+1) is never the lowest charge (a negative U), by at least 0.28 eV: +2 and 0 are equal at 2.46 eV from the valence band's edge.", "In the search for starts this pair at +1 and 0 lay above its separated parts at every Fermi level, so there it isn't bound, and would last only while they can't move.", "In r²SCAN an atom ended over 0.25 Å from its start, so the values are for another structure than HSE06's."]}, "run_times": ["HSE06 relaxation and search for lower electronic states in our DFT code, 4 runs (141 atoms): 21 to 33 s each on one H100.", "HSE06 in our DFT code: both charges' relaxations, the points of both curves, and the searches for lower electronic states (141 atoms): 150 s on one H100.", "HSE06 relaxation of the perfect supercell, and band edges in the primitive cell, in our DFT code (140 atoms): 13 s on one H200.", "HSE06 electron–phonon couplings with the band edges in our DFT code (141 atoms): 98 s on one H100.", "DD-r²SCAN in our DFT code: both charges' relaxations, the points of both curves, and the searches for lower electronic states (141 atoms): 199 s on one H100.", "DD-r²SCAN relaxation of the perfect supercell, and band edges in the primitive cell, in our DFT code (140 atoms): 17 s on one H200.", "HISS in our DFT code: both charges' relaxations, the points of both curves, and the searches for lower electronic states (141 atoms): 214 s on one H100.", "HISS relaxation of the perfect supercell, and band edges in the primitive cell, in our DFT code (140 atoms): 26 s on one H200.", "r²SCAN in our DFT code: both charges' relaxations, the points of both curves, and the searches for lower electronic states (141 atoms): 560 s on 32 vCPUs (AMD EPYC 9755).", "r²SCAN relaxation of the perfect supercell, and band edges in the primitive cell, in our DFT code (140 atoms): 12 s on 32 vCPUs (AMD EPYC)."]}